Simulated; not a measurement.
{"material": "A free film of polar orthorhombic (Pca2₁) ZrO2 with (111) faces, 2 layers of cations thick, at its crystal's own lattice, with 1 × (OH⁻ added on the polarisation's positive face and H⁺ added on its negative one) in the cell", "series": ["A free film of polar orthorhombic (Pca2₁) ZrO2 with (111) faces, at its crystal's own lattice, with 1 × (OH⁻ added on the polarisation's positive face and H⁺ added on its negative one) in the cell. What changes is the thickness.", "A free film of polar orthorhombic (Pca2₁) ZrO2 with (111) faces, 2 layers of cations thick, at its crystal's own lattice. What changes is what cancels the polarisation's bound charge.", "A free film of a compound in the phase polar orthorhombic (Pca2₁) with (111) faces, 2 layers of cations thick, at its crystal's own lattice, with 1 × (OH⁻ added on the polarisation's positive face and H⁺ added on its negative one) in the cell. What changes is the compound."], "method": "Plane-wave PAW DFT in VASP 6.6.1, with static nuclei and a 600 eV cutoff, on a neutral periodic film of Zr8O17H2 with 14 Å of vacuum and a dipole correction. It was cut from the crystal's r²SCAN+rVV10 structure (indexed on a cell of 5.273, 5.062 and 5.085 Å at 90.0°, 90.0° and 90.0°), with a face of 7.175 × 7.310 Å at 60.8°. Energies are on a 1×2 k-mesh that is shifted off Γ. Levels are on a 2×2 one with Γ, which can miss a band's edge, and so are HSE06's energies, as differences from r²SCAN+rVV10's. One-shot HSE06 is HSE06's energy and levels on r²SCAN+rVV10's orbitals, without self-consistency. There is no vibrational energy, substrate or electrode. The learned potential PET-MAD, with an electrostatic term of ours, relaxed 792 arrangements of a face on 1 cut of the crystal, with the inside held, and then 44 whole films. It also relaxed 2 starts made from the forms that like films take at another thickness or strain, in a smaller cell or in a like compound. With steps from PET-MAD, r²SCAN+rVV10 relaxed 3 structures, and this is the lowest that keeps the phase. The others ended +0.01 and +0.07 eV from it. No larger cell was searched, and no other phase unless this film or a like one fell into it. Every atom was free, with no symmetry. The other functionals' values are single points on that structure and on its crystal's. By our own marks, a film keeps its phase if at most a twentieth of its middle layers' bonds break, as few are new, and as vectors they lie within 0.35 Å of the crystal's on average. A bond that moves by over 1.2 Å counts as broken.", "known_errors": ["We have no measured energy for this sort of ending.", "The crystals' ionisation energies in HSE06, one-shot or self-consistent, against 9 from photoemission on oxides and GaN: 7% off on average (our mark is 10%), and 3 are too large in size; the changes between them are 71% off (mark 50%), and 24 of 27 go the right way. This missed our marks.", "A search with twice the effort, from another seed, found a lower form, by over 0.02 J/m², in 3 of 34 films with an ending or moved ions that keep their phase. The largest gain was 0.09 J/m², or 8% of their mean surface energy.", "The records give the forms so found, but a film with no such start may have missed as much.", "With hydrogen on the faces, the levels depend on which of several nearly tied arrangements is lowest. In 33 of our first 94 watered films with several forms, those within 0.1 eV of each other differed by over 0.5 eV in the vacuum's step, and by up to 1.9 eV, or 30% of an ionisation energy.", "In PBEsol, Quantum ESPRESSO's energies for each area differ from VASP's by 1.1% on average, in 82 of our bare films.", "On average over the 319 of our bare ZrO2 films that had both, one-shot HSE06 differs from self-consistent HSE06 by 0.2% in the energy for each area, +0.05 eV (+0.6%) in the ionisation energy and +0.12 eV (+2.4%) in the gap."], "doubts": ["Some of these results are doubtful; see the notes after them."], "thickness_at_the_crystal's_density_nm": 0.59, "r²SCAN+rVV10_phase": "Of the 31 bonds that its middle has as cut, it has broken 0, and it has made 0 new. As vectors they lie 0.15 Å from the crystal's. The coordination there is 5.9. So it keeps its phase.", "energies": {"about": "The film's energy over that of its crystal and the gases, for the area of its two faces, so it's their mean. The cell takes up 1 H2O, as free molecules at 0 K.", "surface_energy_J_per_m2": {"r²SCAN+rVV10": 1.157, "r²SCAN": 0.964, "PBEsol": 0.932, "LDA": 1.099, "one-shot HSE06": 0.91, "HSE06": 0.908, "spread_as_percent_of_the_main_value": 22}, "the_compound's_usual_phase": "monoclinic (P2₁/c)", "the_film's_energy_over_that_phase's_crystal_and_the_gases_meV_per_cation": {"r²SCAN+rVV10": 860.9, "r²SCAN": 738.0, "PBEsol": 717.9, "LDA": 824.9, "one-shot HSE06": 712.3, "HSE06": 711.3}, "its_own_crystal's_part_of_that_meV_per_cation": {"r²SCAN+rVV10": 34.8, "r²SCAN": 50.0, "PBEsol": 52.3, "LDA": 40.1, "one-shot HSE06": 62.4, "HSE06": 62.7}, "energy_of_the_change_from_the_bare_film_eV": {"for": "each pair of charges", "r²SCAN+rVV10": -1.687, "r²SCAN": -1.522, "PBEsol": -1.362, "LDA": -1.768, "one-shot HSE06": -1.266, "HSE06": -1.27, "methods_agree_on_the_sign": "yes"}}, "r²SCAN+rVV10_stress": {"about": "The film's stress beyond its crystal's, as the mean of its two faces. It's positive where a face would shrink, and x is along the cell's first axis.", "surface_stress_N_per_m": {"xx": 4.83, "yy": 2.64, "xy": 0.15}}, "r²SCAN+rVV10_polarisation": {"the_crystal's_bound_charge_by_formal_charges": "0.91 e on each face of the cell (32 μC/cm²), positive on the bottom", "opposite_charge_of_the_moved_ions_e": 1, "cations'_mean_shift_against_the_anions_along_x_y_and_the_normal_A": {"in_the_crystal": [0.205, -0.115, -0.169], "in_the_film's_middle": [0.21, -0.094, -0.191]}, "about_that_shift": "The film's is only rough, and can be about 0.1 Å off. It's taken from the anions that are bonded to its middle cations, so it weighs them unevenly and takes in the next layers too."}, "levels_eV": {"the_top's_vacuum_over_the_bottom's": {"r²SCAN+rVV10": -0.32, "r²SCAN": -0.32, "PBEsol": -0.31, "LDA": -0.31, "HSE06": -0.34}, "about_the_edges": "Against the vacuum beside each face. The film's own edges are its last filled and first empty levels, wherever in the film they lie. The crystal's edges are those of the bulk, placed by the mean potential at the middle layers' cations, so they leave out surface states and confinement.", "the_film's_own_edges": {"r²SCAN+rVV10": {"top": {"ionisation_energy": 6.23, "electron_affinity": 2.2}, "bottom": {"ionisation_energy": 6.55, "electron_affinity": 2.52}, "gap": 4.03}, "one-shot HSE06": {"top": {"ionisation_energy": 6.99, "electron_affinity": 1.76}, "bottom": {"ionisation_energy": 7.32, "electron_affinity": 2.08}, "gap": 5.23}, "HSE06": {"top": {"ionisation_energy": 6.92, "electron_affinity": 1.79}, "bottom": {"ionisation_energy": 7.26, "electron_affinity": 2.14}, "gap": 5.12}}, "the_crystal's_edges": {"r²SCAN+rVV10": {"top": {"ionisation_energy": 6.56, "electron_affinity": 2.18}, "bottom": {"ionisation_energy": 6.88, "electron_affinity": 2.5}, "gap": 4.39}, "one-shot HSE06": {"top": {"ionisation_energy": 7.32, "electron_affinity": 1.71}, "bottom": {"ionisation_energy": 7.64, "electron_affinity": 2.03}, "gap": 5.6}, "HSE06": {"top": {"ionisation_energy": 7.27, "electron_affinity": 1.77}, "bottom": {"ionisation_energy": 7.61, "electron_affinity": 2.11}, "gap": 5.5}}, "change_in_the_crystal's_ionisation_energy_from_the_bare_film_as_the_faces'_mean": {"r²SCAN+rVV10": -0.53, "one-shot HSE06": -0.52, "HSE06": -0.55, "methods_agree_on_the_sign": "yes"}}, "r²SCAN+rVV10_structure": {"about": "Coordinations are Hoppe's effective ones, with their weighted bond lengths. An anion's charge is Bader's, with its hydrogens'. A face's anions are those down to 1.2 Å under its outer layer of cations.", "space_group_within_0.05_A": "P1", "its_cut_leaves_two_like_faces": false, "the_crystal": {"coordination": 6.8, "bond_A": 2.148, "bader_charge_e": 2.68, "anions": ["4 O on 3 cations at 2.12 Å, -1.33 e", "4 O on 4 cations at 2.19 Å, -1.35 e"]}, "layers_of_cations_from_the_top": {"coordination": [5.8, 6.0], "bond_A": [2.124, 2.146], "bader_charge_e": [2.65, 2.66]}, "spacings_between_them_A": [2.972], "their_changes_from_the_crystal's_percent": [0.2], "each_face's_anions_and_any_foreign_ones_inside": {"top": ["1 O on 2 cations at 2.01 Å, -1.28 e", "4 O on 3 cations at 2.16 Å, -1.34 e", "2 O on 4 cations at 2.19 Å, -1.33 e", "1 OH on 2 cations at 2.21 Å, -0.71 e"], "bottom": ["1 O on 2 cations at 2.01 Å, -1.27 e", "4 O on 3 cations at 2.17 Å, -1.32 e", "2 O on 4 cations at 2.20 Å, -1.35 e", "1 OH on 2 cations at 2.30 Å, -0.69 e"]}, "cell_A": [[7.175, 0.0, 0.0], [3.572, 6.378, 0.0], [0.0, 0.0, 21.1]], "fractional_positions": {"H": "0.2702 0.3533 0.6674; 0.3875 0.8338 0.3326", "O": "0.2267 0.3055 0.6309; 0.7138 0.0121 0.6147; 0.2916 0.9073 0.6038; 0.7711 0.3865 0.6010; 0.1222 0.6852 0.5858; 0.6495 0.7323 0.5398; 0.1090 0.2316 0.5274; 0.4896 0.3152 0.5240; 0.9089 0.9990 0.4907; 0.3583 0.7088 0.4785; 0.9791 0.5871 0.4666; 0.4449 0.0417 0.4623; 0.7661 0.4011 0.4304; 0.3138 0.3934 0.3951; 0.7752 0.9034 0.3892; 0.0912 0.0453 0.3847; 0.4477 0.7146 0.3607", "Zr": "0.9588 0.0453 0.5795; 0.4534 0.0616 0.5675; 0.4495 0.5937 0.5664; 0.9649 0.5249 0.5661; 0.6430 0.7286 0.4344; 0.6242 0.2085 0.4336; 0.1255 0.2649 0.4314; 0.1222 0.7719 0.4168"}}, "notes_on_the_results": {"doubts": ["Its polar shift is only rough, and can be off by up to 40% of the crystal's. It's taken from its middle cations' bonded anions alone, as the film is too thin or too rearranged for their whole cages."]}, "run_times": ["a crystal's r²SCAN+rVV10 relaxation in VASP, with steps from PET-MAD, 10 runs (12 to 24 atoms): 274 to 1,537 s each on 16 vCPUs (AMD EPYC, Intel Xeon).", "a search of the faces with the learned potential PET-MAD, 5 runs (24 to 27 atoms): 145 to 376 s each on 16 vCPUs (AMD EPYC, Intel Xeon).", "a film's r²SCAN+rVV10 relaxation in VASP, with steps from PET-MAD, 3 runs (27 atoms): 353 to 469 s each on 16 vCPUs (AMD EPYC, Intel Xeon).", "relaxations with the learned potential PET-MAD, 3 runs (24 to 27 atoms): 27 to 39 s each on 8 vCPUs (AMD EPYC).", "a film's single points in VASP, in r²SCAN+rVV10, r²SCAN, PBEsol and the LDA, with Bader's charges by critic2 (27 atoms): 457 s on 16 vCPUs (AMD EPYC).", "a film's one-shot HSE06 single point in VASP, after one in r²SCAN+rVV10, 2 runs (24 to 27 atoms): 232 to 419 s each on 16 vCPUs (AMD EPYC, Intel Xeon).", "a film's HSE06 single point in VASP, after one in r²SCAN+rVV10, 2 runs (24 to 27 atoms): 1,560 to 1,748 s each on 16 vCPUs (AMD EPYC).", "a crystal's single points in VASP, in r²SCAN+rVV10, r²SCAN, PBEsol and the LDA, with Bader's charges by critic2 (12 atoms): 209 s on 8 vCPUs (Intel Xeon).", "a crystal's one-shot HSE06 single point in VASP, after one in r²SCAN+rVV10, 3 runs (12 atoms): 171 to 297 s each on 8 vCPUs (AMD EPYC).", "a crystal's HSE06 single point in VASP, after one in r²SCAN+rVV10, 3 runs (12 atoms): 880 to 1,197 s each on 32 vCPUs (AMD EPYC, Intel Xeon).", "a crystal's single points in VASP, in r²SCAN+rVV10, r²SCAN, PBEsol and the LDA, with Bader's charges by critic2, 2 runs (12 atoms): 179 to 240 s each on 16 vCPUs (AMD EPYC).", "a film's r²SCAN+rVV10 relaxation in VASP, with steps from PET-MAD, 2 runs (24 atoms): 394 to 417 s each on 8 vCPUs (AMD EPYC).", "a film's single points in VASP, in r²SCAN+rVV10, r²SCAN, PBEsol and the LDA, with Bader's charges by critic2 (24 atoms): 487 s on 8 vCPUs (AMD EPYC).", "a crystal's r²SCAN+rVV10 relaxation in VASP, with steps from PET-MAD, 2 runs (12 atoms): 330 to 446 s each on 8 vCPUs (Intel Xeon).", "a molecule's r²SCAN+rVV10 relaxation in VASP, and its single points in the other functionals (3 atoms): 457 s on 16 vCPUs (AMD EPYC)."]}